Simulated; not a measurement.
{"formula": "BiScRuO6", "space_group": "P-31c", "property": "plasma frequency and Fermi velocity", "method": {"name": "r²SCAN", "program": "The DFT code and BoltzTraP2 26.3.1", "known_error": "In our tests on 28 metals, its plasma frequencies missed the measured ones by 13% in the median and were mostly too high, most of all in the magnets Fe and FeSn, at 1.7 and 2.6 times the measured."}, "notes": ["BoltzTraP2 interpolated the bands from 832 irreducible k-points. The sums over the Fermi surface are at 300 K, without spin–orbit coupling. The plasma frequency is Drude's, unscreened. All electrons are taken to have one mean free path λ, which isn't calculated. Correlations that make electrons heavier are left out.", "These are the figures of the magnetic order that is given, and can change much with that order.", "The remaining notes are on the crystal's structure and ground state.", "Without a U, r²SCAN can turn an insulating oxide or halide with moments into a metal.", "The magnetic orders were compared without spin–orbit coupling, which is strong on Ru, and can change which is lowest.", "r²SCAN can give a metal moments that are too large, or that the real one lacks, and can choose the wrong order."], "structure": {"cell": {"a": 5.252, "c": 9.449}, "sites": [["Bi", "2b", 0, 0, 0], ["Sc", "2c", "1/3", "2/3", 0.25], ["Ru", "2d", "2/3", "1/3", 0.25], ["O", "12i", 0.0206, 0.3683, 0.635]], "relaxed_in": "r²SCAN", "starting_structure": "a calculated one from the Alexandria database"}, "values": {"plasma_frequency_eV": 1.51, "rms_fermi_velocity_1e5_m_per_s": 3.16, "resistivity_times_mean_free_path_1e-16_ohm_m2": 79.4, "lowest_plasma_frequency_eV": 1.43, "highest_plasma_frequency_eV": 1.55, "resistivity_times_mean_free_path_along_best_axis_1e-16_ohm_m2": 76.1, "resistivity_times_mean_free_path_along_worst_axis_1e-16_ohm_m2": 87.0, "spin_polarisation_of_current_percent": -4}, "ground_state": {"method": "r²SCAN", "program": "dft", "energy_above_hull_meV_per_atom": 46, "magnetic_order": "ferromagnetic"}, "notes_on_the_results": {"notes": ["The plasma frequency is 1.55 eV in the ab plane and 1.43 along c, with a root mean square of 1.51.", "The resistivity times λ is 76.1 × 10⁻¹⁶ Ω m² in the ab plane and 87.0 along c, with a harmonic mean of 79.4.", "The mean plasma frequency is 1.05 eV for the majority spin and 1.09 eV for the minority spin, which add in squares. In these sums the two spins have 0.09 and 0.02 states per eV and atom, with root-mean-square velocities of 2.49 and 4.83 × 10⁵ m/s. With one relaxation time, the current's spin polarisation is 4%, in favour of the minority spin."]}, "run_times": {"this_property": ["r²SCAN single point with band energies, 8 runs (18 atoms, 600 k-points, spin-polarised): from 27 s (bands at 50 k-points) to 52 s (bands at 320 k-points) on 16 vCPUs (AMD EPYC), summing to 5.7 min.", "BoltzTraP2, band interpolation and Boltzmann transport, 4 runs (18 atoms, 9 bands): from 4 s (50 irreducible k-points) to 9 s (832 irreducible k-points) on 4 vCPUs (AMD EPYC), summing to 22 s.", "Together these used 92 vCPU-minutes."]}}